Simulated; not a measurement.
{"formula": "AmBr2F", "space_group": "Cm", "property": "band gap", "method": {"name": "HSE06, without phonons or spin–orbit coupling", "program": "our DFT code", "known_error": "We have no test on such magnets, and in our tests on four magnetic dioxides of actinides HSE06 missed the measured gap by 0.3 eV on average."}, "notes": ["Whether the gap is direct is judged in the zone of the magnetic cell, which is 4 times as large as the crystal's primitive cell and folds its bands.", "With americium this gap may depend on the code: in our one test, of its diiodide, VASP's was 0.4 eV narrower than our DFT code's.", "Spin–orbit coupling, which is left out, splits a partly filled f shell, and may change this gap markedly.", "The remaining notes are on the crystal's structure and ground state.", "Nearly all the compounds of Am from which the hull is built are copies of like elements' compounds, so a missing competing phase is likelier than usual.", "A partly filled 5f shell has several states in r²SCAN, and a calculation can end in one that is up to 0.1 eV per atom above the lowest, with another gap and another ranking of the magnetic orders. In our tests against measurement, r²SCAN bound trivalent americium too weakly, by about 0.8 eV for each Am atom, and tetravalent by 0.4. So it can make americium divalent where it really isn't.", "The ground state's moments on americium are the spins alone, without the orbital moments that spin–orbit coupling brings. In trivalent americium, the usual kind, the orbital moment cancels the spin, so americium may really have no moment.", "r²SCAN puts the filled 5f levels of americium too high and the empty ones too low, so the real gap may be much wider than r²SCAN's, as it was by 1.5 to 2 eV in our tests of three dioxides.", "r²SCAN+rVV10 can choose the wrong magnetic order, or give one to a crystal that really has none."], "structure": {"cell": {"a": 7.143, "b": 4.074, "c": 7.334, "beta": 108.74}, "sites": [["Am", "2a", 0, 0, 0], ["Br", "2a", 0.2398, 0, 0.7216], ["Br", "2a", 0.4235, 0, 0.2785], ["F", "2a", 0.6642, 0, 0.9999]], "relaxed_in": "r²SCAN+rVV10", "starting_structure": "a guess, made by putting other elements into another crystal's structure, with its cell estimated from like compounds, by learned potentials and a fit to DFT's volumes"}, "values": {"band_gap_eV": 2.52, "gap_type": "direct", "least_direct_gap_eV": 2.52, "band_gap_with_spin_orbit_eV": null}, "ground_state": {"method": "r²SCAN+rVV10", "program": "our DFT code", "energy_above_hull_meV_per_atom": 0, "band_gap_eV": 0.53, "band_gap_with_spin_orbit_eV": 0.4, "magnetic_order": "antiferromagnetic"}, "notes_on_the_results": {"notes": ["HSE06 with spin–orbit coupling isn't set up here for magnets. The change that the coupling makes in r²SCAN+rVV10 would leave a gap of 2.39 eV, but what it does to this partly filled shell there needn't hold in HSE06.", "The remaining notes are on the crystal's structure and ground state.", "The crystal's structure is within 0.1 Å of space group R3m."]}, "run_times": {"this_property": ["Our DFT code, HSE06 single point with band energies, 2 runs (16 atoms, 25 k-points, bands at 6 k-points, spin-polarised): 9.8 to 11 min each on 16 vCPUs (Intel Xeon).", "Our DFT code, PBEsol+U single point, 2 runs (16 atoms, 10 k-points, spin-polarised): 27 to 36 s each on 4 vCPUs (Intel Xeon).", "Our DFT code, PBEsol+U search for the lowest filling of the orbitals (16 atoms, 10 k-points, spin-polarised, light settings): 1.7 min on 4 vCPUs (Intel Xeon).", "Together these used 5.9 vCPU-hours."]}}